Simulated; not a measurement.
{"material": "amorphous Co₆₆B₂₂Ti₁₂", "nominal_atomic_percent": {"B": 22.0, "Co": 66.0, "Ti": 12.0}, "how_its_cells_were_made": "The learned potential PET-OMat-S 1.0 cooled 4 melts of about 100 atoms (starting temperature 2700 to 2900 K) at 75 to 81 K/ps, with its pressure corrected to DFT's, to 45% of their starting temperature, and then to 300 K in a few ps. VASP, in r²SCAN at one k-point, with collinear spin from a ferromagnetic start, then relaxed each glass's atoms and volume at 0 K. So fast a quench leaves more disorder than a real glass has, and the composition may really crystallise or unmix.", "cell": "Number 2 of 4. One cell's values scatter about the glass's.", "atoms_in_the_cell": {"B": 22, "Co": 66, "Ti": 12}, "structure": {"method": "A learned potential's quench, relaxed in r²SCAN by VASP.", "cubic_cell_side_angstrom": 10.057, "positions_angstrom": {"B": [[7.29, 9.76, 1.8], [4.27, 6.77, 8.5], [0.42, 5.75, 9.31], [8.75, 0.68, 9.48], [6.08, 1.12, 6.62], [9.47, 7.1, 5.88], [8.96, 3.67, 6.81], [0.16, 7.85, 7.28], [1.09, 5.22, 2.51], [5.53, 1.51, 9.42], [4.65, 9.73, 5.34], [2.7, 3.72, 8.46], [2.95, 2.47, 2.71], [5.78, 4.17, 8.13], [6.65, 7.45, 0.24], [0.42, 0.7, 6.88], [4.55, 3.88, 1.47], [6.81, 2.75, 3.49], [1.84, 4.7, 9.63], [5.3, 8.09, 5.04], [3.22, 7.62, 2.14], [6.06, 2.97, 1.92]], "Co": [[1.57, 2.56, 9.84], [0.76, 0.32, 9.54], [7.97, 3.56, 1.85], [4.75, 2.99, 3.42], [6.17, 1.07, 4.62], [0.08, 0.85, 4.18], [2.1, 6.37, 0.7], [0.24, 7.81, 9.35], [5.69, 8.19, 8.53], [3.16, 8.35, 9.19], [2.03, 6.57, 7.96], [1.73, 1.12, 1.85], [4.04, 5.09, 7.53], [7.87, 7.67, 2.05], [7.48, 4.91, 7.42], [6.5, 9.08, 6.22], [3.53, 8.38, 4.13], [4.6, 7.29, 0.56], [5.48, 9.72, 0.27], [1.42, 9.05, 3.27], [7.29, 1.45, 0.5], [7.11, 7.2, 4.37], [4.19, 1.78, 5.9], [9.65, 5.94, 7.5], [3.94, 5.66, 2.15], [4.76, 6.29, 4.08], [9.53, 1.99, 8.17], [8.59, 3.26, 4.48], [0.75, 4.0, 8.01], [8.21, 1.4, 2.87], [0.12, 7.02, 1.7], [6.63, 4.8, 3.88], [3.02, 0.63, 9.68], [9.53, 7.54, 3.91], [1.71, 8.76, 0.93], [4.36, 2.7, 8.27], [9.71, 9.14, 5.67], [2.58, 3.63, 6.39], [9.21, 9.57, 7.96], [6.9, 0.21, 8.32], [8.49, 6.36, 0.07], [2.43, 3.91, 1.47], [5.86, 0.88, 2.38], [6.89, 2.45, 8.07], [0.14, 4.56, 0.86], [7.92, 8.95, 10.03], [4.46, 4.31, 5.28], [6.04, 5.85, 9.13], [0.41, 2.56, 5.92], [1.63, 9.2, 7.62], [3.0, 6.08, 5.63], [3.88, 8.07, 6.67], [3.92, 4.89, 9.85], [3.68, 9.56, 1.73], [4.19, 1.93, 1.09], [8.9, 5.43, 2.95], [9.58, 2.05, 0.74], [8.34, 5.49, 5.39], [1.97, 6.71, 3.43], [5.94, 3.46, 0.03], [2.05, 1.71, 7.65], [2.57, 4.43, 3.82], [7.86, 9.41, 3.92], [3.83, 0.72, 3.65], [2.27, 2.28, 4.52], [1.46, 7.67, 5.59]], "Ti": [[6.46, 3.31, 5.89], [7.9, 7.49, 7.91], [5.59, 8.35, 2.66], [9.56, 9.66, 1.67], [8.35, 3.94, 9.37], [0.63, 5.03, 5.23], [6.37, 5.54, 1.54], [4.34, 0.15, 7.76], [0.41, 3.03, 2.9], [5.81, 6.27, 6.47], [8.31, 1.13, 6.07], [2.26, 0.03, 5.52]]}}, "density": {"method": "The volume that VASP's r²SCAN gave after the learned potential's quench.", "known_error": "Against 31 measured amorphous metals it was 3% high on average, and its root-mean-square error in a change was 9%.", "g_per_cm3": 7.67}}